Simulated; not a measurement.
{"property": "capture of carriers at a defect's level", "host": "wurtzite GaN", "formula": "GaN", "space_group": "P6_3mc", "defect": "Zn on a site of Ga next to a vacancy of Ga", "symbol": "Zn_Ga–v_Ga", "level": "(-2/-3)", "series": ["Capture at the levels of Zn_Ga–v_Ga in wurtzite GaN", "Capture at the (-2/-3) level of Zn_Ga in wurtzite GaN, alone and with a neighbouring defect", "Capture at the (-2/-3) level of v_Ga in wurtzite GaN, alone and with a neighbouring defect"], "method": "Every value is calculated by DFT, and not measured, in our plane-wave PAW DFT code. Each is under its method's name: the screened hybrid HSE06; DD-r²SCAN, which is r²SCAN with a share of 1/ε∞ = 0.184 of unscreened exact exchange; the middle-range hybrid HISS; or plain r²SCAN, whose gap is too narrow. The cell has 156 sites, on r²SCAN's lattice, with one mean-value k-point and smooth cutoffs centred on 480 eV (HSE06 and HISS) and 510 eV (DD-r²SCAN and r²SCAN). Each charge's start came from a search of many sites, shapes and spins in r²SCAN and HSE06, on an earlier build. HSE06 relaxed those starts. To find two states that a downhill path joins, one charge's structure is then given the other charge and relaxed. Each method relaxed both states at those spins, and followed each along the line through the minima, with closed shells kept unpolarised. Lower electronic states were searched for at both minima's structures, and not at the other points. The points take a looser SCF tolerance than the default, which moved a test's energy by under 0.2 meV. Where the carrier leaves its orbital on the defect, the difference of the two curves is extended as a straight line. Levels have Kumagai and Oba's correction (Phys. Rev. B 89, 195205), and count from that method's own band edges. The ions beyond the cell are added, as a second vibration that a point charge displaces, to the relaxation energies, Huang–Rhys factors, light, barriers and cross-sections. Cross-sections follow Alkauskas, Yan and Van de Walle (Phys. Rev. B 90, 075202), on each method's anharmonic curves. All take HSE06's electron–phonon coupling with the bands within 26 meV of the edge, uncorrected for the cell's charge, and a point charge's Sommerfeld factor at HSE06's harmonic mean mass. That analysis is by our own code. There is no spin–orbit coupling, dispersion term, vibrational entropy or narrowing of the gap by vibrations.", "lab_check": {"result": "This kind missed most of the marks that were set before it was compared with measurements. Only its levels passed. The figures are HSE06's, mostly for Si, Ge and GaN, and no gate oxide or silicon nitride was checked.", "levels": "Passed in HSE06 and DD-r²SCAN, and missed in the other two. 55 of 57 were found, and missed by 0.13 eV on average (10% of the gap), and by up to 0.67. DD-r²SCAN's missed by 0.13, HISS's by 0.18 and r²SCAN's by 0.28. Differences within a host missed by 0.14 eV, which is 90% of their mean size, though those over 0.2 eV had the right sign in 93% of pairs. The only three in oxides (Ga₂O₃ and ZnO) were all about 0.4 eV too shallow (34 to 71% of their depth). HSE06's gaps of GaN and AlN are 8% too narrow, and the other hybrids' 5 to 16% too wide. Oxides' gaps may be further off.", "relaxation_energies": "Missed. 20 were too large by 0.17 eV on average (53% of the measured mean), as an offset and not a factor, and the other hybrids' were larger still. In GaN about 0.07 eV of that comes from how the measured ones are defined. Changes within a host were good to 28%, and those over 0.1 eV had the right sign in 96% of pairs. Ten phonon energies were 37% too low, largely as they leave out the ions beyond the cell.", "light": "Missed. All 16 energies were too low, by 0.45 eV on average (17%; DD-r²SCAN's missed by 12% and HISS's by 11%) and by up to 1.3 in ZnO, though changes over 0.2 eV within a host all had the right sign. Ten widths in GaN were within 11% on average, but their order was unreliable.", "cross_sections": "Missed badly. 30 of 44 got a value. The 16 that release under three times their relaxation energy were off by a median factor of 10, and by up to 10⁵. The other 14 were off by a median factor of about 6,000, and by up to 10¹⁰ or more, nearly all too low, as were all 7 at attractive centres.", "barriers": "Missed. The cross-sections' own had a value for only 11, which missed by 0.02 eV on average, or as much as their size. Of the 16 classical barriers on the curves, 8 were under 0.1 eV, and the rest were 0.12 to 2.3 eV. So a high barrier or a small cross-section here doesn't show that the real capture is slow."}, "known_error": "A random sample, of 69 levels of 25 defects, was repeated in HSE06 in a cell about twice as large, at one k-point. In gaps over 2 eV the levels moved by 0.3% of the gap on average, the relaxation energies by 1.5% of their mean and the barriers by 5% of theirs. In narrower gaps those were 1.3%, 7% and 27%, the last mostly in a few cases. Cross-sections typically moved under twofold, but at worst by over 10⁵ (in Ge). By the later, fuller set of those repeats, about one in nine distances between the minima, and one in seven Huang–Rhys factors, moved by 10% or more. Searching 26 crossings in all coordinates changed their barriers by about 20% of their mean, and lowered 5 by over 0.1 eV. In a small cell, VASP's HSE06 repeated 172 sums of the two relaxation energies to 0.3% of their mean in the wider gaps, and to 0.5% in the narrower. In one more it ended in another electronic state, and was 55% higher. A barrier that rests on an extended curve is rough. Searching 61 defects again, with three times the random moves, found a lower state at 7 of their 183 stable charges (4%).", "definitions": "Q is the mass-weighted distance along the straight line from the higher charge's minimum (x = 0) to the lower's (x = 1). A charge's relaxation energy is its energy at the other's structure above its own minimum. Its phonon energy is from the cell's curvature along Q about that minimum, and its Huang–Rhys factor counts the phonons in its relaxation. A barrier on the curves is the least classical energy at which the two states meet, with the carrier at its band's edge. Tunnelling or a crossing off the line can make a real activation energy far lower, and a repulsive centre's field adds to it. Marcus's is (released − λ)²/4λ, for the mean relaxation energy λ, where the two are within twofold. A capture is inverted if it releases more than the final charge's relaxation energy. Light's energies are vertical ones, between the level and that band's edge. They're given where they lie in the gap and both charges keep the carrier on the defect, and don't show that it glows. A width is at half height, for a Gaussian. It takes one vibration along the line for all those in the cell, and so is narrower than they would give wherever soft and stiff ones both take part. A cross-section is for direct capture by many phonons alone, into one final structure, and is the coefficient over √(3kT/m), with the density-of-states mass. It leaves out capture through excited or hydrogen-like states, other vibrations, Auger capture and light, so a real one can be far larger. The carrier is taken to be in its band, though many oxides trap holes by themselves. A host's atom between the sites, with an empty site beside it, has sometimes just swung aside by about 1 Å, with its bonds whole. A small v is a vacancy.", "notes_with_values_in_HSE06_unless_they_name_another_method": ["Some of these results are doubtful; see the notes after them."], "band_gap_eV": {"HSE06": 3.21, "DD-r²SCAN": 3.69, "HISS": 4.06, "r²SCAN": 2.36}, "level_above_valence_band_eV": {"HSE06": 2.22, "DD-r²SCAN": 2.52, "HISS": 2.67, "r²SCAN": 1.73}, "distance_between_the_minima_u½Å": {"HSE06": 1.68, "DD-r²SCAN": 1.7, "HISS": 1.74, "r²SCAN": 1.46}, "longest_move_of_an_atom_Å": {"HSE06": 0.11, "DD-r²SCAN": 0.11, "HISS": 0.11, "r²SCAN": 0.09}, "part_of_each_relaxation_energy_from_ions_beyond_the_cell_eV": 0.14, "states": [{"charge": -2, "net_spin_μB": 2, "structure_in_HSE06": "One Zn lies on a 4-fold site of Ga, with 4 N at 1.97 to 2.05 Å. A 4-fold site of Ga is empty, 3.19 Å from the Zn.", "relaxation_energy_eV": {"HSE06": 0.56, "DD-r²SCAN": 0.61, "HISS": 0.7, "r²SCAN": 0.38}, "phonon_energy_meV": {"HSE06": 36, "DD-r²SCAN": 37, "HISS": 39, "r²SCAN": 33}, "Huang_Rhys_factor": {"HSE06": 13.0, "DD-r²SCAN": 14.0, "HISS": 16.0, "r²SCAN": 8.5}}, {"charge": -3, "net_spin_μB": 1, "structure_in_HSE06": "One Zn lies on a 4-fold site of Ga, with 4 N at 1.97 to 2.07 Å. A 4-fold site of Ga is empty, 3.17 Å from the Zn.", "relaxation_energy_eV": {"HSE06": 0.64, "DD-r²SCAN": 0.67, "HISS": 0.74, "r²SCAN": 0.5}, "phonon_energy_meV": {"HSE06": 39, "DD-r²SCAN": 40, "HISS": 42, "r²SCAN": 39}, "Huang_Rhys_factor": {"HSE06": 14.0, "DD-r²SCAN": 15.0, "HISS": 16.0, "r²SCAN": 11.0}}], "electron_capture": {"reaction": "Zn_Ga–v_Ga(-2) + e⁻ → Zn_Ga–v_Ga(-3)", "centre": "repulsive", "energy_released_eV": {"HSE06": 0.99, "DD-r²SCAN": 1.17, "HISS": 1.39, "r²SCAN": 0.64}, "barrier_rests_on_an_extended_curve_in": "HSE06 and r²SCAN", "barrier_on_the_curves_eV": {"HSE06": 0.05, "DD-r²SCAN": 0.09, "r²SCAN": 0.01}, "Marcus's_barrier_eV": {"HSE06": 0.06, "DD-r²SCAN": 0.11, "HISS": 0.16, "r²SCAN": 0.02}, "emitted_light_eV": {"HSE06": 0.35, "DD-r²SCAN": 0.5, "HISS": 0.65, "r²SCAN": 0.14}, "its_width_at_0_K_eV": {"HISS": 0.45}, "absorbed_light_that_frees_the_carrier_eV": {"HSE06": 1.56, "DD-r²SCAN": 1.78, "HISS": 2.09, "r²SCAN": 1.01}, "direct_multiphonon_cross_section_at_300_K_cm²": {"HSE06": 9.2e-21, "DD-r²SCAN": 3.2e-21, "HISS": 1.1e-21, "r²SCAN": 1.8e-20}, "its_range_among_the_hybrids_in_decades": 0.9, "in_HSE06": {"coupling_eV_per_u½Å": 0.002, "coupling_taken_at": "Zn_Ga–v_Ga(-3)", "Sommerfeld_factor_at_300_K": 0.0017, "coefficient_at_300_K_cm³_per_s": 2.4e-13, "cross_section_cm²": {"150 K": 1e-21, "450 K": 2.7e-20}, "its_activation_energy_near_300_K_eV": 0.07}}, "hole_capture": {"reaction": "Zn_Ga–v_Ga(-3) + h⁺ → Zn_Ga–v_Ga(-2)", "centre": "attractive", "energy_released_eV": {"HSE06": 2.22, "DD-r²SCAN": 2.52, "HISS": 2.67, "r²SCAN": 1.73}, "barrier_rests_on_an_extended_curve_in": "HSE06, DD-r²SCAN, HISS and r²SCAN", "Marcus's_barrier_eV": {"HSE06": 1.08, "DD-r²SCAN": 1.38, "HISS": 1.32, "r²SCAN": 0.96}, "emitted_light_eV": {"HSE06": 1.66, "DD-r²SCAN": 1.91, "HISS": 1.97, "r²SCAN": 1.35}, "its_width_at_0_K_eV": {"HSE06": 0.37, "DD-r²SCAN": 0.39, "HISS": 0.43, "r²SCAN": 0.3}, "absorbed_light_that_frees_the_carrier_eV": {"HSE06": 2.86, "DD-r²SCAN": 3.19, "HISS": 3.41, "r²SCAN": 2.23}, "doubts_on_the_cross_section": "In HSE06 the capture releases over three times its relaxation energy, where one vibration gives far too little, and other routes usually take over. An attractive centre often captures much faster through its hydrogen-like states.", "direct_multiphonon_cross_section_at_300_K_cm²": {"HSE06": 9.9e-24, "DD-r²SCAN": "under 1e-24", "HISS": "under 1e-24", "r²SCAN": 9.4e-23}, "in_HSE06": {"coupling_eV_per_u½Å": 0.02, "coupling_taken_at": "Zn_Ga–v_Ga(-2)", "Sommerfeld_factor_at_300_K": 35.0, "coefficient_at_300_K_cm³_per_s": 9.9e-17, "cross_section_cm²": {"150 K": 2.8e-24, "450 K": 7.6e-23}, "its_activation_energy_near_300_K_eV": 0.1}}, "agreement_between_methods": {"the_level_lies": {"in the gap's upper half": "HSE06, DD-r²SCAN, HISS and r²SCAN"}, "the_lower_barrier_on_the_curves_is": {"the electron's": "HSE06, DD-r²SCAN, HISS and r²SCAN"}, "the_electron's_capture_is": {"inverted": "HSE06, DD-r²SCAN, HISS and r²SCAN"}, "the_hole's_capture_is": {"inverted": "HSE06, DD-r²SCAN, HISS and r²SCAN"}, "range_of_λ_among_the_hybrids_as_percent_of_its_mean": 18}, "atoms_in_HSE06": {"orbital_that_takes_the_carrier": "By Löwdin's projections at x = 0.5 and one k-point, which can make like atoms differ, it has 69% on N7 (mostly p), and 3% on the half of the atoms that is furthest from the defect.", "bonds_and_near_distances_that_change_most_Å_from_-2_to_-3": ["Ga1–N7 1.930 → 1.849", "N7–Ga2 1.930 → 1.849", "Ga3–N7 1.928 → 1.849", "N7–N1 3.633 → 3.570", "N6–N5 3.422 → 3.479", "N1–N6 3.457 → 3.503", "N8–Ga3 1.919 → 1.960", "Ga2–N10 1.965 → 2.003", "Ga2–N9 1.935 → 1.973"], "shortest_distances_between_a_vacancy's_neighbours_Å": ["N–N 3.42 → 3.48 (3.18 in the perfect crystal)", "N–N 3.46 → 3.50 (3.18 in the perfect crystal)", "N–N 3.46 → 3.50 (3.18 in the perfect crystal)", "N–N 3.52 → 3.50 (3.18 in the perfect crystal)", "N–N 3.53 → 3.51 (3.18 in the perfect crystal)", "N–N 3.63 → 3.57 (3.18 in the perfect crystal)"], "columns": "atom | place at x = 0, in Å from the defect's middle | move to x = 1, in Å | moments at x = 0 and 1, in μB | Bader charges likewise", "nearest_atoms": ["Zn1 | -0.82 0.47 1.29 | 0.00 0.00 -0.03 | 0.03 0.03 | 1.13 1.13", "N1 | 0.86 -0.49 0.91 | 0.00 0.00 0.02 | 0.75 0.75 | -1.21 -1.20", "N2 | -2.45 -0.52 0.65 | -0.01 0.00 -0.01 | 0.00 0.00 | -1.68 -1.68", "N3 | -0.77 2.38 0.65 | -0.01 0.01 -0.01 | 0.00 0.00 | -1.68 -1.68", "N4 | -0.78 0.45 3.33 | 0.00 0.00 0.00 | 0.03 0.03 | -1.67 -1.67", "N7 | -1.01 0.58 -2.01 | 0.07 -0.04 0.04 | 0.75 0.01 | -1.22 -1.66", "Ga1 | -2.40 -0.52 -1.26 | 0.06 0.06 -0.03 | 0.03 0.00 | 1.69 1.69", "Ga2 | -0.75 2.34 -1.26 | -0.02 -0.09 -0.03 | 0.03 0.00 | 1.69 1.69", "Ga3 | -0.76 0.44 -3.92 | -0.01 0.01 0.11 | 0.03 0.00 | 1.69 1.68", "N8 | 0.82 -0.47 -4.52 | -0.01 0.00 0.00 | 0.01 0.00 | -1.68 -1.68", "N9 | 0.83 3.22 -1.94 | -0.01 -0.01 0.00 | 0.00 0.00 | -1.69 -1.70", "N10 | -2.37 3.22 -1.93 | -0.01 0.03 0.01 | 0.03 0.00 | -1.69 -1.70"]}, "curves_in_HSE06": {"columns": "x | Q in u½Å | the cell's energy in eV above its own minimum, of Zn_Ga–v_Ga(-2) | of Zn_Ga–v_Ga(-3). Brackets mark a point that the curve leaves out, as one charge's electrons are changing their state there or before it, and a dash one that wasn't obtained.", "points": ["-2.51 | -4.21 | 2.585 | –", "-1.81 | -3.05 | 1.389 | –", "-1.17 | -1.98 | 0.594 | –", "-0.57 | -0.95 | 0.140 | (1.125)", "0.00 | 0.00 | 0.000 | 0.499", "0.25 | 0.42 | 0.028 | 0.285", "0.50 | 0.84 | 0.109 | 0.129", "0.75 | 1.26 | 0.243 | 0.033", "1.00 | 1.68 | 0.421 | 0.000", "1.52 | 2.56 | (0.680) | 0.146", "2.05 | 3.44 | – | 0.609", "2.58 | 4.33 | – | 1.408", "3.12 | 5.25 | – | 2.608"]}, "host_crystal": {"primitive_cell_Å": ["3.1839 0.0000 0.0000", "-1.5920 2.7574 0.0000", "0.0000 0.0000 5.1846"], "supercell_matrix": [[3, -1, 1], [-2, -3, 2], [1, -2, -2]], "nearest_image_Å": 12.6, "means_over_directions_in_r²SCAN": {"optical_permittivity": 5.43, "static_permittivity": 9.95, "mean_longitudinal_optical_phonon_meV": 91}, "masses_of_one_band_and_valley_in_HSE06": {"electron": {"density_of_states": 0.2, "harmonic_mean": 0.2}, "hole": {"density_of_states": 1.4, "harmonic_mean": 0.51}}}, "notes_on_the_results": {"notes_with_values_in_HSE06_unless_they_name_another_method": ["This Zn_Ga–v_Ga(-3) lies 0.03 eV above the lowest that was found at that charge. The level between the two charges' lowest states is at 2.19 eV from the valence band's edge.", "In the search for starts this pair at -2 and -3 lay above its separated parts at every Fermi level, so there it isn't bound, and would last only while they can't move."]}, "run_times": ["HSE06 relaxation and search for lower electronic states in our DFT code, 3 runs (155 atoms): 23 to 26 s each on one H100.", "HSE06 in our DFT code: both charges' relaxations, the points of both curves, and the searches for lower electronic states (155 atoms): 183 s on one H100.", "HSE06 relaxation of the perfect supercell, and band edges in the primitive cell, in our DFT code (156 atoms): 19 s on one H200.", "HSE06 electron–phonon couplings with the band edges in our DFT code (155 atoms): 159 s on one H100.", "DD-r²SCAN in our DFT code: both charges' relaxations, the points of both curves, and the searches for lower electronic states (155 atoms): 229 s on one H100.", "DD-r²SCAN relaxation of the perfect supercell, and band edges in the primitive cell, in our DFT code (156 atoms): 17 s on one H200.", "HISS in our DFT code: both charges' relaxations, the points of both curves, and the searches for lower electronic states (155 atoms): 259 s on one H100.", "HISS relaxation of the perfect supercell, and band edges in the primitive cell, in our DFT code (156 atoms): 28 s on one H200.", "r²SCAN in our DFT code: both charges' relaxations, the points of both curves, and the searches for lower electronic states (155 atoms): 984 s on 32 vCPUs (AMD EPYC 9755).", "r²SCAN relaxation of the perfect supercell, and band edges in the primitive cell, in our DFT code (156 atoms): 12 s on one H200."]}